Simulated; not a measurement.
{"formula": "GaWMoO6", "space_group": "Pc", "property": "lattice thermal conductivity", "of": {"temperature_K": 600}, "method": {"name": "the phonons' Boltzmann equation with three-phonon, four-phonon and isotope scattering but none by spins, and wave-like tunnelling between branches, on forces from r²SCAN+U", "program": "The DFT code, phono3py 4.13 and FourPhonon 1.3, with our own scripts for the force constants", "known_error": "Our test against measurement left out runs that failed such a check."}, "notes": ["W and Mo are ordered here on sites with like surroundings, over which a real sample may mix them at random. The conductivity is the ordered model's. Scattering by disorder is left out, so the disordered alloy's may be several times lower, above all where it mixes unlike masses.", "The forces are those of the antiferromagnetic state that was calculated, at 0 K. Heat that the spins carry is left out, and so is their scattering of phonons. That scattering would lower the lattice's part, above all where the spins are disordered. In our test at 300 K, MnF₂, MnO and MnTe, and NiO and Fe₂O₃ with a U, came out at 0.7 to 1.4 times their measured conductivities, but Cr₂O₃ at 3.4 times.", "Wavevectors q are in the reciprocal axes of the conventional cell.", "The values leave out spin–orbit coupling.", "The remaining notes are on the crystal's structure and ground state.", "The gap in r²SCAN+U may be too narrow, but a U on Mo or W can also open a gap in a crystal that is really a metal.", "The magnetic orders were compared without spin–orbit coupling, which is strong on W, and can change which is lowest.", "r²SCAN+U can choose the wrong magnetic order, or give one to a crystal that really has none.", "With a U, an order of the d orbitals can distort a crystal far more than it really does."], "caution": "Some of these results are doubtful; see the notes after them.", "values": {"conductivity_W_per_m_K": null}, "structure": {"cell": {"a": 4.598, "b": 4.6, "c": 10.345, "beta": 115.74}, "sites": [["Ga", "2a", 0, 0.2484, 0], ["W", "2a", 0.3285, 0.2532, 0.3336], ["Mo", "2a", 0.665, 0.247, 0.6641], ["O", "2a", 0.0444, 0.0411, 0.838], ["O", "2a", 0.2966, 0.4573, 0.4951], ["O", "2a", 0.3586, 0.0571, 0.1658], ["O", "2a", 0.6353, 0.4482, 0.8342], ["O", "2a", 0.7005, 0.0561, 0.4988], ["O", "2a", 0.9744, 0.4424, 0.1663]], "relaxed_in": "r²SCAN+U (U = 3 eV on W and 2.7 eV on Mo)", "starting_structure": "a calculated one from the Alexandria database"}, "ground_state": {"method": "r²SCAN+U", "program": "dft", "energy_above_hull_meV_per_atom": 33, "magnetic_order": "antiferromagnetic"}, "notes_on_the_results": {"notes": ["Those differ slightly, which adds to the error of any difference between the runs, and can by itself fail a check.", "The conductivity isn't settled, since the fitted force constants miss the cubic forces by 32.5%, where the limit is 25%. That is a failure of the fit, which in a magnet or a metal can come of the electrons changing their state as the atoms move.", "The solution itself came to 5.69 W/(m K), as a mean over directions. That and the figures below may be far off, and count as no values. The force constants were fitted to the forces in 68 randomly displaced supercells, with Born charges found by perturbation theory with PBEsol+U, on the crystal as relaxed in that, with a U of 4.38 eV on Mo and 6.2 eV on W.", "By direction, the solution came to 5.60 W/(m K) along a, 5.68 along b and 5.96 along c, and its principal values are 5.42, 5.68 and 5.97. The lowest lies 10° from the normal to b and c.", "The heat capacity is 3.48 MJ/(m³ K). In displacements as large as classical thermal motion's, the cubic forces are 21% of the harmonic ones. The strongest bonds set that figure, which says little of a loosely held atom. Over all the modes, most of which carry little heat, the phonons' widths are on average 3.8% of their frequencies. Four-phonon collisions make 6% of the scattering of those that carry the heat.", "Half of the heat is carried by phonons below 75 cm⁻¹, and nine tenths below 216, in a spectrum that reaches 816. Half is carried by free paths of over 24 nm, in modes that hold 0.72% of the heat capacity. Half is carried by phonons that are faster than 3.3 km/s, and half by those that live longer than 5.6 ps. These medians follow whichever modes still carry the heat, so more scattering can raise them.", "By frequency, in steps of 50 cm⁻¹ from zero, the shares of the heat are 23, 47, 14, 4, 5, 2 and 2%, with 4% above 350. By branch, counted from the lowest at each wavevector, the first 6 carry 32, 19, 21, 4, 6 and 2%, and the other 48 together 17%.", "These are the 8 modes with the largest shares of the heat on this mesh of 405 wavevectors, each with its number of equivalent wavevectors, its frequency, speed and lifetime, and their joint share: branch 3 at q = (0, 0, 1/5), ×2, 52 cm⁻¹, 7.2 km/s, 17 ps, 3.0%; branch 3 at q = (1/9, 0, −1/5), ×2, 59 cm⁻¹, 6.7 km/s, 15 ps, 2.8%; branch 3 at q = (0, 1/9, 0), ×2, 51 cm⁻¹, 6.1 km/s, 17 ps, 2.7%; branch 3 at q = (0, 1/9, 1/5), ×4, 75 cm⁻¹, 6.7 km/s, 8.1 ps, 2.4%; branch 1 at q = (0, 0, 1/5), ×2, 28 cm⁻¹, 3.8 km/s, 45 ps, 2.2%; branch 2 at q = (0, 0, 1/5), ×2, 29 cm⁻¹, 3.9 km/s, 43 ps, 2.1%; branch 3 at q = (1/9, 0, 0), ×2, 59 cm⁻¹, 6.5 km/s, 13 ps, 2.1%; branch 1 at q = (1/9, 1/9, 0), ×4, 32 cm⁻¹, 2.7 km/s, 39 ps, 1.9%. The modes nearest Γ also stand for the longer waves that the mesh misses, so their shares, and those of the lowest frequencies, depend on the mesh.", "It would be 6% higher without four-phonon scattering, the same with one isotope of each element, and the same by relaxation times. Tunnelling between modes gives 14% of it, or 0.82 W/(m K), which is left out of the shares of the heat above. Our own correction for the longest sound waves, which phono3py's mesh samples poorly, gives 13% of the conductivity. In grains of 100 nm, whose walls scatter every phonon, it is 4.39 W/(m K), or 77% as much. That includes 0.83 W/(m K) of tunnelling, which was calculated again with the walls' scattering added to the modes' widths. Of the heat in those grains, tunnelling aside, half is carried below 88 cm⁻¹ and nine tenths below 255, and the lowest three branches carry 63%. Tunnelling isn't calculated again for the mean values without four-phonon scattering and with one isotope of each element, but is held at 0.82 W/(m K).", "By the fitted force constants, the lowest optical mode at Γ is 103 cm⁻¹, moving the atoms mostly along a, with 74% of its kinetic energy on W and 12% on Mo; and the lowest mode of the waves that double the cell, at q = (0, 0, 1/2), is 64 cm⁻¹, with 49% of its kinetic energy on W, 21% on Mo, 16% on O and 14% on Ga. A mode can be low because its atoms are heavy, so these shares needn't show which atom is held most loosely.", "A separate calculation of its harmonic spectrum, by frozen waves, found no imaginary mode at its own wavevectors.", "The remaining notes are on the crystal's structure and ground state.", "The crystal's relaxation began in space group P4_2nm with 18 atoms in the primitive cell, and didn't keep that symmetry.", "A U works against bonds between atoms of Mo or W, and favours moments in their place. In this crystal, atoms of Mo or W have moments, and their polyhedra share edges or faces. Not all such neighbours really bond. But if these do, their moments, their couplings and the gap may be false, and a form with shorter bonds may be more stable. An oxide may also seem much more stable than it is: of 36 with such moments, the U lowered the energy above the hull in 28, and by over 100 meV per atom in 11."]}, "run_times": {"this_property": ["Drawing of randomly displaced supercells: 6 s on 4 vCPUs (AMD EPYC).", "r²SCAN+U single point, 70 runs (spin-polarised): from 74 s (144 atoms, 4 k-points) to 11 min (180 atoms, 12 k-points) on 16 vCPUs (AMD EPYC), summing to 3.2 h.", "r²SCAN+U single point, with its SCF unconverged, 4 runs (spin-polarised): from 22 min (108 atoms, 8 k-points) to 84 min (180 atoms, 4 k-points) on 16 vCPUs (AMD EPYC), summing to 3.0 h.", "r²SCAN+U single point, 2 runs (spin-polarised): 34 min (108 atoms, 8 k-points) and 2.1 h (144 atoms, 4 k-points) on 32 vCPUs (AMD EPYC).", "r²SCAN+U single point (180 atoms, 4 k-points, spin-polarised): 70 min on 16 vCPUs (AMD EPYC).", "r²SCAN+U single point, out of memory (180 atoms, 4 k-points, spin-polarised): 16 s on 32 vCPUs (AMD EPYC).", "PBEsol+U single point, 3 runs (spin-polarised): from 25 s (36 atoms, 32 k-points) to 34 s (18 atoms, 196 k-points) on 16 vCPUs (AMD EPYC), summing to 86 s.", "PBEsol+U search for the lowest filling of the orbitals (36 atoms, 12 k-points, spin-polarised, light settings): 2.5 min on 4 vCPUs (AMD EPYC).", "PBEsol+U relaxation, 2 runs (36 atoms, spin-polarised): 77 s (96 k-points, 2 steps) and 80 s (32 k-points, 9 steps) on 16 vCPUs (AMD EPYC).", "PBEsol+U single point with band energies, 2 runs (18 atoms, 196 k-points, spin-polarised): 35 s (bands at 51 k-points) and 53 s (bands at 179 k-points) on 16 vCPUs (AMD EPYC).", "PBEsol+U DFPT permittivity and Born charges with their ground state (18 atoms, 72 k-points, further k-points of its own for the field's response, spin-polarised): 3.0 min on 16 vCPUs (AMD EPYC).", "phono3py and FourPhonon, phonon Boltzmann transport with three-phonon scattering and randomly sampled four-phonon processes, after a fit of force constants to given forces (18 atoms, 405 three-phonon q-points): 14 min on 16 vCPUs (AMD EPYC).", "Together these used 210 vCPU-hours."]}}